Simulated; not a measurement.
{"material": "ZrO2 with Sr on 6.25% of the cation sites and compensating vacancies on 3.12% of the O sites, as a (001) film at 0% biaxial strain", "wanted": "its permittivity, stiffness and piezoelectric constants", "series": ["ZrO2 with n Sr on cation sites and n anion vacancies, in a cell of 32 formula units, as a (001) film at 0% strain: the number n changes", "Fluorite oxides with 2 Sr on cation sites and 2 anion vacancies, in a cell of 32 formula units, as a (001) film at 0% strain: the host changes", "ZrO2 with 2 X on cation sites and 2 anion vacancies, in a cell of 32 formula units, as a (001) film at 0% strain: the element X changes", "ZrO2 with 2 Sr on cation sites and 2 anion vacancies, in a cell of 32 formula units, as a (001) film: the strain changes"], "method": "Plane-wave PAW DFT in our DFT code, at 0 K, in a neutral periodic cell of 32 formula units, Zr30Sr2O62, with a smooth cutoff centred at 570 eV (510 in HSE06). Structures were searched with the learned potential PET-MAD, and relaxed on the forces of r²SCAN+rVV10. The cations are in one fixed quasi-random arrangement. Vacancies and guest anions are on the lowest sites that a search of each stress-free phase found. The search for the tetragonal phase leans against forms in which Hf and Zr lose their eighth bond, so such a form can lie lower. The film is a bulk cell with no surfaces, whose plane is held at this strain from the same composition's stress-free polar phase (positive is tensile). It can stretch and shear out of that plane. The other phases are clamped to that plane, each in the lowest of the orientations that fit it best. One that wasn't found may last in an orientation that fits less well. Values in r²SCAN, PBEsol and LDA are each relaxed again in that functional, on its own lattice. Gaps are between the last filled and the first empty level on four k-points that include Γ, after a search for lower electronic states, and HSE06's are on the r²SCAN+rVV10 structures. Optical permittivities and Born charges are by perturbation theory, on k-points that our DFT code refines. The ions' harmonic response, the stiffness and the Berry phases are by finite differences on the k-point (¼, ¼, ¼).", "definitions": "Permittivities are relative and at fixed strain, stiffnesses are at fixed field, and piezoelectric constants are the proper ones. All are those of one domain, with no part from moving walls, hopping defects or a change of phase. Axes 1, 2 and 3 are x, y and z, which lie along or near each cell's a, b and c. In the polar phase a is the long axis, and c points along the polarisation as counted from the fluorite structure. The tetragonal phase has a cell like the fluorite's, and its fourfold axis is that of its largest shift, which is usually a. d33f is along the normal of the film, with the plane across it clamped. A mean is a third of the trace. Stiffnesses are the slopes of the stress in the strained state, and C13 is that of σ3. The effective polar frequency is that at which one vibration with all the Born charges' strength would give the ions' part of the permittivity. The shifts are means along axis 3, for a field or a strain along it, and linearity is tested only there. Coordinations are Hoppe's effective ones.", "known_errors": ["Mean errors of r²SCAN+rVV10 against measurements at room temperature, with marks that were set beforehand: monoclinic and polar fluorites' static permittivity, 17% on 4 values (mark 25%); bulk yttria-stabilised zirconia's static permittivity, 21% on 4 values (mark 20%) and 44% on 1 change with doping, which misses; doped tetragonal and cubic films' static permittivity, 41% on 6 values (mark 25%), which misses; yttria-stabilised zirconia's optical permittivity, 9% on 1 value (mark 10%).", "For HfO2 and its alloys alone, the sizes were off by these amounts: static permittivity −31 to +145% (8 values).", "For ZrO2 and its alloys alone, the sizes were off by these amounts: static permittivity −11 to +27% (6 values); optical permittivity +9% (1 value).", "Laboratories differ by up to about half on these permittivities. Stiffnesses, piezoelectric constants, strained films and uncompensated vacancies weren't checked against measurements.", "Against denser k-meshes, in one or two doped cells, the semilocal permittivities, stiffnesses and e33 moved by 0.2% at most, and the shears' e by under 2%, but the one k-point splits tetragonal HfO2's two equal principal values by up to 6%.", "In 16 polar cells VASP, along our DFT code's patterns of shifts, differed on average by 2.9% in the ions' part of ε33, 3.7% in e33 and 0.6% in C33.", "In 3 doped hafnias, the standard deviation between two or three quasi-random arrangements was 0 to 2% in the monoclinic phase's mean static permittivity, 1 to 5% in the polar one's, 18 to 39% in the tetragonal one's and 7 to 43% in e33.", "In 5 doped zirconias, the standard deviation between two or three quasi-random arrangements was 0 to 1% in the monoclinic phase's mean static permittivity, 1 to 10% in the polar one's, 2 to 7% in the tetragonal one's and 3 to 32% in e33."], "doubts": ["Some of these results are doubtful; see the notes after them."], "phases": {"polar orthorhombic (Pca2₁)": {"mean_static_permittivity": {"r²SCAN+rVV10": 25.5, "r²SCAN": 26.6, "PBEsol": 26.8, "LDA": 25.2}, "static_permittivity_normal_to_the_film": {"r²SCAN+rVV10": 28.8, "r²SCAN": 29.7, "PBEsol": 29.6, "LDA": 28.3}, "static_permittivity_11_22_33": {"r²SCAN+rVV10": [22.2, 25.6, 28.8], "r²SCAN": [23.2, 26.7, 29.7], "PBEsol": [23.4, 27.5, 29.6], "LDA": [21.7, 25.5, 28.3]}, "mean_optical_permittivity": {"r²SCAN+rVV10": 4.92, "r²SCAN": 4.9, "PBEsol": 5.36, "LDA": 5.35}, "e33_C_per_m2": {"r²SCAN+rVV10": -1.59, "r²SCAN": -1.38, "PBEsol": -1.45, "LDA": -1.73}, "e31_C_per_m2": {"r²SCAN+rVV10": -1.23, "r²SCAN": -1.45, "PBEsol": -1.11, "LDA": -0.7}, "e32_C_per_m2": {"r²SCAN+rVV10": -2.11, "r²SCAN": -2.1, "PBEsol": -1.95, "LDA": -1.95}, "e15_C_per_m2": {"r²SCAN+rVV10": -0.3, "r²SCAN": -0.41, "PBEsol": -0.29, "LDA": -0.14}, "e24_C_per_m2": {"r²SCAN+rVV10": 0.57, "r²SCAN": 0.56, "PBEsol": 0.61, "LDA": 0.63}, "d33f_pm_per_V": {"r²SCAN+rVV10": -4.72, "r²SCAN": -4.1, "PBEsol": -4.42, "LDA": -5.06}, "C11_C22_C33_GPa": {"r²SCAN+rVV10": [339, 334, 340], "r²SCAN": [320, 334, 343], "PBEsol": [327, 327, 332], "LDA": [358, 344, 343]}, "C23_C13_C12_GPa": {"r²SCAN+rVV10": [111, 107, 133], "r²SCAN": [112, 100, 124], "PBEsol": [112, 108, 132], "LDA": [119, 125, 151]}, "C44_C55_C66_GPa": {"r²SCAN+rVV10": [82, 73, 99], "r²SCAN": [80, 67, 93], "PBEsol": [76, 68, 94], "LDA": [81, 76, 102]}, "gap_eV": {"r²SCAN+rVV10": 3.94, "r²SCAN": 3.99, "PBEsol": 3.49, "LDA": 3.46, "HSE06": 5.04}, "lattice_constants_A": {"r²SCAN+rVV10": [5.293, 5.067, 5.134], "r²SCAN": [5.31, 5.079, 5.149], "PBEsol": [5.279, 5.056, 5.122], "LDA": [5.233, 5.022, 5.081]}, "what_explains_them_in_r²SCAN+rVV10": {"volume_per_cation_site_A3": 34.42, "density_g_per_cm3": 5.885, "by_element": {"Sr": {"coordination": 6.2, "bond_A": 2.456, "bader_charge_e": 1.6, "mean_born_charge_e": 2.64, "shift_against_O_pm_per_MV_per_cm": 0.89, "shift_against_O_pm_per_percent_of_strain": -2.21}, "Zr": {"coordination": 6.5, "bond_A": 2.139, "bader_charge_e": 2.68, "mean_born_charge_e": 5.32, "shift_against_O_pm_per_MV_per_cm": 1.06, "shift_against_O_pm_per_percent_of_strain": -1.16}, "O": {"coordination": 3.3, "bond_A": 2.142, "bader_charge_e": -1.35, "mean_born_charge_e": -2.66}}, "mean_stress_in_the_plane_GPa": 0.0, "anions'_mean_polar_shift_A": 0.277, "vacancies'_and_guest_anions'_sites": [{"what": "anion vacancy", "bonded_sites": ["Sr", "Zr", "Zr"], "nearest_dopant_A": 2.0, "nearest_vacancy_A": 7.0}, {"what": "anion vacancy", "bonded_sites": ["Sr", "Zr", "Zr"], "nearest_dopant_A": 2.0, "nearest_vacancy_A": 7.0}], "effective_polar_frequency_per_cm": 293, "ions'_part_of_the_permittivity_33": {"linear": 23.9, "between fields of ±1 MV/cm": 24.0}, "with_the_ions_clamped": {"e33_C_per_m2": 0.55, "C33_GPa": 399}, "ions'_part_of_e33_C_per_m2": {"linear": -2.14, "between strains of ±0.5%": -2.15}}}, "tetragonal (P4₂/nmc)": {"orientation": "It has its fourfold axis in the film's plane.", "mean_static_permittivity": {"r²SCAN+rVV10": 36.9, "r²SCAN": 37.3, "PBEsol": 36.7, "LDA": 54.5}, "static_permittivity_normal_to_the_film": {"r²SCAN+rVV10": 44.3, "r²SCAN": 40.9, "PBEsol": 40.9, "LDA": 84.6}, "static_permittivity's_principal_values": {"r²SCAN+rVV10": [23.6, 35.0, 52.2], "r²SCAN": [23.5, 35.7, 52.9], "PBEsol": [24.5, 35.5, 50.0], "LDA": [24.2, 42.8, 96.6]}, "mean_optical_permittivity": {"r²SCAN+rVV10": 4.93, "r²SCAN": 4.89, "PBEsol": 5.36, "LDA": 5.4}, "gap_eV": {"r²SCAN+rVV10": 4.42, "r²SCAN": 4.41, "PBEsol": 3.89, "LDA": 4.03, "HSE06": 5.54}, "lattice_constants_A": {"r²SCAN+rVV10": [5.293, 5.067, 5.13], "r²SCAN": [5.31, 5.079, 5.146], "PBEsol": [5.279, 5.056, 5.12], "LDA": [5.233, 5.022, 5.057]}, "share_of_Hf_and_Zr_with_eight_bonds_of_those_that_vacancies_allow": {"r²SCAN+rVV10": 0.44, "r²SCAN": 0.44, "PBEsol": 0.44, "LDA": 0.98}, "what_explains_them_in_r²SCAN+rVV10": {"angles_deg": [90.9, 88.8, 90.0], "volume_per_cation_site_A3": 34.38, "density_g_per_cm3": 5.892, "by_element": {"Sr": {"coordination": 7.7, "bond_A": 2.481, "bader_charge_e": 1.6, "mean_born_charge_e": 2.56, "shift_against_O_pm_per_MV_per_cm": 1.97}, "Zr": {"coordination": 6.5, "bond_A": 2.144, "bader_charge_e": 2.69, "mean_born_charge_e": 5.36, "shift_against_O_pm_per_MV_per_cm": 1.84}, "O": {"coordination": 3.3, "bond_A": 2.152, "bader_charge_e": -1.35, "mean_born_charge_e": -2.67}}, "mean_stress_in_the_plane_GPa": 0.8, "anions'_mean_tetragonal_shift_along_a_b_c_A": [0.23, 0.0, 0.05], "vacancies'_and_guest_anions'_sites": [{"what": "anion vacancy", "bonded_sites": ["Zr", "Zr", "Zr", "Zr"], "nearest_dopant_A": 4.1, "nearest_vacancy_A": 5.4}, {"what": "anion vacancy", "bonded_sites": ["Zr", "Zr", "Zr", "Zr"], "nearest_dopant_A": 4.1, "nearest_vacancy_A": 5.4}], "effective_polar_frequency_per_cm": 235, "ions'_part_of_the_permittivity_33": {"linear": 39.3, "between fields of ±1 MV/cm": 42.7}}}, "monoclinic (P2₁/c)": {"orientation": "It has its long axis (when stress-free) along the film's normal and its twofold axis in the film's plane.", "mean_static_permittivity": {"r²SCAN+rVV10": 20.0, "r²SCAN": 20.6, "PBEsol": 20.8, "LDA": 19.4}, "static_permittivity_normal_to_the_film": {"r²SCAN+rVV10": 17.0, "r²SCAN": 17.5, "PBEsol": 17.6, "LDA": 16.5}, "static_permittivity's_principal_values": {"r²SCAN+rVV10": [16.9, 21.2, 21.8], "r²SCAN": [17.4, 21.8, 22.6], "PBEsol": [17.5, 22.1, 22.9], "LDA": [16.4, 20.6, 21.3]}, "mean_optical_permittivity": {"r²SCAN+rVV10": 4.79, "r²SCAN": 4.75, "PBEsol": 5.19, "LDA": 5.19}, "gap_eV": {"r²SCAN+rVV10": 3.73, "r²SCAN": 3.81, "PBEsol": 3.36, "LDA": 3.29, "HSE06": 4.86}, "lattice_constants_A": {"r²SCAN+rVV10": [5.293, 5.067, 5.313], "r²SCAN": [5.31, 5.079, 5.346], "PBEsol": [5.279, 5.056, 5.318], "LDA": [5.233, 5.022, 5.266]}, "what_explains_them_in_r²SCAN+rVV10": {"angles_deg": [97.8, 90.1, 90.0], "volume_per_cation_site_A3": 35.3, "density_g_per_cm3": 5.739, "by_element": {"Sr": {"coordination": 5.7, "bond_A": 2.392, "bader_charge_e": 1.59, "mean_born_charge_e": 2.65, "shift_against_O_pm_per_MV_per_cm": 0.73}, "Zr": {"coordination": 6.5, "bond_A": 2.135, "bader_charge_e": 2.67, "mean_born_charge_e": 5.24, "shift_against_O_pm_per_MV_per_cm": 0.51}, "O": {"coordination": 3.3, "bond_A": 2.14, "bader_charge_e": -1.34, "mean_born_charge_e": -2.62}}, "mean_stress_in_the_plane_GPa": -1.0, "vacancies'_and_guest_anions'_sites": [{"what": "anion vacancy", "bonded_sites": ["Sr", "Zr", "Zr"], "nearest_dopant_A": 2.0, "nearest_vacancy_A": 4.7}, {"what": "anion vacancy", "bonded_sites": ["Sr", "Zr", "Zr"], "nearest_dopant_A": 2.1, "nearest_vacancy_A": 4.7}], "effective_polar_frequency_per_cm": 336, "ions'_part_of_the_permittivity_33": {"linear": 12.5, "between fields of ±1 MV/cm": 12.5}}}}, "r²SCAN+rVV10_structure_of_the_polar_phase": {"cell_A": [[10.587, 0.0, 0.0], [0.0, 10.133, 0.0], [-0.003, 0.005, 10.268]], "fractional_positions": {"Sr": "0.9988 0.0113 0.9976; 0.7508 0.5092 0.7526", "Zr": "0.9825 0.9890 0.5033; 0.0175 0.7547 0.7520; 0.0186 0.7551 0.2491; 0.9866 0.4829 0.9965; 0.9811 0.4927 0.5019; 0.0099 0.2601 0.7444; 0.0096 0.2676 0.2685; 0.7660 0.9834 0.7456; 0.7669 0.9943 0.2536; 0.7445 0.7674 0.0189; 0.7352 0.7608 0.4943; 0.7664 0.4912 0.2493; 0.7326 0.2545 0.0005; 0.7313 0.2565 0.5025; 0.4862 0.9869 0.9965; 0.4820 0.9918 0.4973; 0.4989 0.7633 0.7387; 0.5148 0.7568 0.2487; 0.4921 0.4907 0.0040; 0.4865 0.4861 0.5023; 0.5161 0.2539 0.7494; 0.5160 0.2566 0.2509; 0.2570 0.9893 0.7542; 0.2639 0.9880 0.2521; 0.2366 0.7539 0.0001; 0.2312 0.7570 0.4991; 0.2650 0.4890 0.7442; 0.2673 0.4896 0.2480; 0.2531 0.2624 0.9886; 0.2349 0.2545 0.4975", "O": "0.8557 0.8402 0.8686; 0.8825 0.8468 0.6232; 0.8683 0.8569 0.3762; 0.8793 0.8459 0.1341; 0.9506 0.5880 0.8262; 0.8228 0.5946 0.5431; 0.9370 0.5837 0.3095; 0.8128 0.5824 0.0547; 0.8792 0.3305 0.8850; 0.8830 0.3519 0.6203; 0.8643 0.3548 0.3776; 0.8876 0.3542 0.1313; 0.9292 0.0824 0.7786; 0.8081 0.0792 0.5540; 0.9375 0.0892 0.3132; 0.8072 0.0963 0.0828; 0.6131 0.8613 0.8754; 0.6277 0.8887 0.6250; 0.6126 0.8915 0.3748; 0.6333 0.8987 0.1271; 0.5790 0.6489 0.5841; 0.6848 0.6622 0.3127; 0.5736 0.6574 0.0719; 0.6080 0.3754 0.8833; 0.6220 0.3801 0.6192; 0.6176 0.3951 0.3735; 0.6367 0.3896 0.1274; 0.6741 0.1395 0.8296; 0.5662 0.1490 0.5761; 0.6785 0.1584 0.3241; 0.5551 0.1550 0.0745; 0.3643 0.8572 0.8724; 0.3765 0.8595 0.6213; 0.3650 0.8521 0.3730; 0.3892 0.8569 0.1212; 0.4635 0.5905 0.8241; 0.3278 0.5964 0.5762; 0.4335 0.5879 0.3200; 0.3209 0.5856 0.0715; 0.3693 0.3626 0.8691; 0.3815 0.3524 0.6221; 0.3655 0.3557 0.3726; 0.3879 0.3550 0.1230; 0.4201 0.0950 0.8289; 0.3134 0.0914 0.5758; 0.4286 0.0916 0.3247; 0.2974 0.0868 0.0712; 0.1238 0.8774 0.8695; 0.1310 0.8946 0.6230; 0.1150 0.8909 0.3770; 0.1440 0.8769 0.1327; 0.1981 0.6542 0.8199; 0.0733 0.6542 0.5747; 0.1856 0.6534 0.3258; 0.0755 0.6424 0.0771; 0.1247 0.3919 0.8738; 0.1357 0.3907 0.6246; 0.1176 0.3975 0.3755; 0.1327 0.3536 0.1213; 0.1656 0.1477 0.8403; 0.0652 0.1623 0.5588; 0.1792 0.1569 0.3161"}}, "notes_on_the_results": {"doubts": ["In r²SCAN+rVV10, r²SCAN and PBEsol the tetragonal cell has distorted with the cell's own period, and only 44% of the Hf and Zr that could have eight bonds keep them. That can halve its permittivity. The other methods are in a less distorted form."]}, "run_times": ["one phase's search with PET-MAD, and its r²SCAN+rVV10 relaxations in our DFT code, 3 runs (94 atoms): 1,149 to 1,624 s each on 4 vCPUs (AMD EPYC).", "one phase's search with PET-MAD, and its r²SCAN+rVV10 relaxations in our DFT code, 3 runs (94 atoms): 1,723 to 2,992 s each on 8 vCPUs (AMD EPYC).", "one phase's r²SCAN+rVV10 relaxations in our DFT code as a clamped film, with starts and steps from PET-MAD, 3 runs (94 atoms): 112 to 437 s each on 8 vCPUs (AMD EPYC).", "r²SCAN+rVV10 relaxations and responses to fields and strains, for 3 phases, in our DFT code (94 atoms): 2,187 s on 16 vCPUs (AMD EPYC).", "the phases relaxed again in r²SCAN, in our DFT code, with steps from PET-MAD (94 atoms): 168 s on 8 vCPUs (AMD EPYC).", "r²SCAN relaxations and responses to fields and strains, for 3 phases, in our DFT code (94 atoms): 1,487 s on 16 vCPUs (AMD EPYC).", "the phases relaxed again in PBEsol, in our DFT code, with steps from PET-MAD (94 atoms): 205 s on 8 vCPUs (AMD EPYC).", "PBEsol relaxations and responses to fields and strains, for 3 phases, in our DFT code (94 atoms): 1,108 s on 16 vCPUs (AMD EPYC).", "the phases relaxed again in LDA, in our DFT code, with steps from PET-MAD (94 atoms): 286 s on 8 vCPUs (AMD EPYC).", "LDA relaxations and responses to fields and strains, for 3 phases, in our DFT code (94 atoms): 972 s on 16 vCPUs (AMD EPYC).", "HSE06 single points in our DFT code, with a search for lower electronic states (94 atoms): 23 s on one H100."]}